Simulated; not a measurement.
{"property": "adsorption energy", "adsorbate": "Hf(NMe2)4", "adsorbate_name": "tetrakis(dimethylamido)hafnium", "adsorbate_formula": "C8H24HfN4", "surface": "bare Ta(110)", "series": ["Adsorption of compounds of Hf on bare Ta(110), changing the ligands", "Adsorption of the compounds M(NMe2)4 on bare Ta(110), changing the central atom M", "Adsorption of Hf(NMe2)4 on the close-packed faces of bare metals, changing the metal"], "definition": "The energy of the slab with one adsorbate, less those of the relaxed clean slab and the free adsorbate, so that a negative one means binding. It has no zero-point, thermal or spin–orbit term.", "method": "Plane-wave PAW DFT, with a dipole correction and Gaussian smearing of 0.2 eV, extrapolated to none. r²SCAN+rVV10 relaxed the slabs at a cutoff of 570 eV with a shifted 3×3 mesh. rev-vdW-DF2 and vdW-DF2 each relaxed the lowest structure and its references again, with no search of its own (so a looser form may be lower in it) and with the slab scaled to its own lattice, at 510 eV (570 for vdW-DF2). The free adsorbate is in a box, at Γ with 0.01 eV of smearing, relaxed from a conformer that the learned potential OrbMol chose. The DFT code's cutoffs are the middle of a smooth edge, and its single points have its search for lower electronic states. The slab's runs have no spin.", "slab": "The slab was cut from the bulk crystal, with 4 atomic layers. The lowest 2 are held at the bulk's places. Its cell has 64 Ta, and one adsorbate on one side, which is 0.81 per nm².", "search": "The learned potential PET-MAD with D3 and another learned potential proposed poses from 240 starts and 48 further moves. DFT took a few steps in 10 trials, and went on to relax 3. The search was for the whole molecule, and didn't look for its reactions, whose products may lie much lower. Starts were put in contact, so a barrier may lie between the gas and a structure here.", "known_errors": "Against 16 measured energies of NH₃ and small organic molecules on Cu, Ag, Au and Pt, r²SCAN+rVV10 failed our check. It missed them by 0.22 eV on average (31% of their mean), always binding too strongly, and changes between like cases by 0.22 eV (42%). The other methods' errors in the energies were 11% in rev-vdW-DF2, 34% in vdW-DF2 and 55% in RPBE (4 cases). None of those adsorbates had Hf. Against the RPA on its own structures, on Cu, Ru, Mo and TiN, r²SCAN+rVV10 bound molecules more strongly by 0.42 eV on average (44%, in 38 cases), and atoms and radicals by 0.45 eV (12%, in 17). rev-vdW-DF2 did so by 21% and 13%. In 70 random cases, two searches that were at least as thorough as this one differed by over 0.05 eV in five (by up to 1.2 eV, or about 50%), and in a sixth only one of them found a minimum with the molecule whole. So a lower structure is missed in a few per cent or more. In 25 cases, 1.3 to 2 times the area moved the energy by 0.02 eV on average (1%), and 0.19 at most. On ten metallic faces two more held layers moved CO's and O's energies by 0.06 eV on average (2%), and by 0.13 at most.", "adsorption_energy_eV": {"r²SCAN+rVV10": -3.52, "rev-vdW-DF2": -2.89, "vdW-DF2": -1.67}, "agreement": "The 3 functionals agree on the sign. They span 1.85 eV, or 53% of r²SCAN+rVV10's value.", "log10_of_the_desorption_rate_per_s": {"about": "Only an estimate, which takes the binding energy for the barrier. Its prefactor of 1e16 per second is assumed, and could be off by two or three powers of ten. Each 0.1 eV of error in the energy is about another, and r²SCAN+rVV10 mostly binds too strongly, so the true rate is probably higher, and may lie outside the range. A reaction may come first.", "150 °C": {"r²SCAN+rVV10": -26, "range_over_the_functionals": [-26, -4]}, "300 °C": {"r²SCAN+rVV10": -15, "range_over_the_functionals": [-15, 1]}}, "in_r²SCAN+rVV10": {"geometry": {"about": "A bond here is a distance within 0.4 Å of the sum of two covalent radii, or 0.3 Å with H.", "binding": "3 of its N are each bonded to 1 Ta of the surface; 1 of its C is bonded to 1 Ta of the surface.", "bonds_to_the_surface": {"adsorbate N (which had bonds to 2 C and 1 Hf) to surface Ta": {"ang": [2.27, 2.28, 2.33], "bond_index_ICOBI": [0.45, 0.45, 0.36]}, "adsorbate C (which had bonds to 3 H and 1 N) to surface Ta": {"ang": [2.83], "bond_index_ICOBI": [0.07]}}, "height_of_its_lowest_N_over_the_outermost_Ta_ang": 2.31, "its_most_changed_bonds_free_and_adsorbed_ang": {"Hf–N": [[2.034, 2.176], [2.035, 2.173], [2.034, 2.166], [2.034, 2.074]], "C–N": [[1.445, 1.477], [1.445, 1.476], [1.449, 1.476], [1.449, 1.476]], "C–H": [[1.1, 1.119], [1.1, 1.113], [1.101, 1.089], [1.096, 1.091]]}, "largest_move_in_the_slab_but_for_H_ang": {"Ta": 0.31}, "shortest_distance_to_its_periodic_images_ang": 3.58}, "parts_of_the_energy_eV": {"straining_the_slab": 0.75, "straining_the_adsorbate": 1.64, "between_its_periodic_images_without_the_slab": -0.02, "joining_the_two_in_those_shapes": -5.89}, "rVV10's_term_within_the_whole_eV": -1.25, "bader_charges_e": {"net_on_the_adsorbate's_atoms": -0.63, "at_its_closest_bonds_before_and_after": {"adsorbate N (which had bonds to 2 C and 1 Hf)": [-1.27, -1.28], "adsorbate C (which had bonds to 3 H and 1 N)": [0.39, 0.27], "surface Ta": [-0.13, 0.25]}}, "dipole_of_the_free_adsorbate_debye": 0.01, "work_function_clean_and_covered_eV": [4.98, 3.16], "d_band_centre_of_the_clean_site_from_the_fermi_level_eV": {"Ta": 1.24}, "other_relaxed_structures": [{"binding": "2 of its N are each bonded to 1 Ta of the surface; its Hf is bonded to 1 Ta of the surface; 1 of its H is bonded to 1 Ta of the surface; 1 of its C is bonded to 1 Ta of the surface.", "closest_bonds": ["adsorbate N (which had bonds to 2 C and 1 Hf) to surface Ta, 2.20 Å", "adsorbate N (which had bonds to 2 C and 1 Hf) to surface Ta, 2.22 Å"], "energy_from_the_same_zero_eV": -3.38}], "structure": {"about": "In Å, from the slab's nearest atom, with z along the outward normal.", "cell_ang": [[11.41, 0.0, 0.0], [-3.803, 10.757, 0.0], [0.0, 0.0, 31.0]], "adsorbate": ["Hf -1.69 -0.79 2.50", "C 1.41 -0.47 2.85", "N 0.23 0.19 2.26", "C 0.20 1.55 2.82", "H 2.34 0.00 2.48", "H 1.41 -0.36 3.94", "H 1.45 -1.53 2.58", "H 0.07 1.51 3.92", "H -0.63 2.14 2.41", "H 1.12 2.09 2.59", "C -4.70 -0.10 2.51", "N -3.42 0.44 2.03", "C -3.41 1.86 2.38", "H -4.81 -1.16 2.26", "H -4.84 0.02 3.59", "H -5.55 0.46 2.05", "H -3.26 2.06 3.44", "H -4.38 2.33 2.10", "H -2.60 2.40 1.85", "C -0.87 -3.77 2.85", "N -1.94 -2.94 2.27", "C -3.20 -3.44 2.84", "H 0.12 -3.40 2.59", "H -0.93 -4.80 2.47", "H -0.97 -3.82 3.94", "H -4.07 -2.97 2.38", "H -3.30 -4.52 2.65", "H -3.23 -3.27 3.93", "C -0.94 -1.29 5.24", "N -1.97 -0.54 4.54", "C -2.80 0.14 5.50", "H -0.26 -1.81 4.54", "H -0.31 -0.64 5.86", "H -1.37 -2.07 5.89", "H -3.57 0.74 5.01", "H -3.30 -0.56 6.18", "H -2.20 0.83 6.13"], "nearest_atoms_of_the_slab": ["Ta 0.00 0.00 0.00", "Ta -1.87 -2.66 0.01", "Ta -2.84 -0.01 -0.18", "Ta -5.83 0.02 -0.28", "Ta -3.82 2.84 -0.25", "Ta -0.91 2.71 -0.36", "Ta -4.73 -2.69 -0.36", "Ta -0.94 -5.38 -0.34", "Ta 2.88 0.02 -0.34", "Ta 1.91 2.74 -0.35", "Ta 0.94 -2.66 -0.37", "Ta -3.82 -5.37 -0.35", "Ta -6.66 2.73 -0.30", "Ta -1.87 5.39 -0.31"]}}, "as_the_other_functionals_relaxed_it": {"rev-vdW-DF2": {"lattice_longer_by_percent": 0.2, "binding": "3 of its N are each bonded to 1 Ta of the surface.", "bond_from_its_N_to_Ta_ang": 2.27}, "vdW-DF2": {"lattice_longer_by_percent": 2.7, "binding": "2 of its N are each bonded to 1 Ta of the surface; its Hf is bonded to 1 Ta of the surface.", "bond_from_its_N_to_Ta_ang": 2.33}}, "orbital_levels_from_the_vacuum_eV": {"about": "An empty level within 1.2 eV of the vacuum is left out.", "r²SCAN+rVV10": {"free_adsorbate": {"highest_filled": -4.74}}}, "runs_below": "They are those on the slab with its adsorbate, and any that ran out of memory. The references' had like inputs, and are left out with their warnings. The first steps were stopped after six on purpose, which the DFT code can call a failure.", "run_times": ["run in the DFT code that needed more memory, 13 runs: 73 to 841 s each on 8 vCPUs (AMD EPYC).", "relaxations with a learned potential, and not DFT (101 atoms): 45 s on one shared H100.", "search for poses with the learned potential PET-MAD-S 1.6.0 and D3 (101 atoms): 2,320 s on 16 vCPUs (AMD EPYC).", "r²SCAN+rVV10 first steps from several poses in the DFT code, 3 runs (101 atoms): 1,701 to 3,356 s each on 16 vCPUs (AMD EPYC).", "r²SCAN+rVV10 relaxation, 3 runs (101 atoms): 1,245 to 2,479 s each on 16 vCPUs (AMD EPYC).", "run in the DFT code that needed more memory: 787 s on 16 vCPUs (AMD EPYC).", "r²SCAN+rVV10 single point (101 atoms): 667 s on 32 vCPUs (AMD EPYC).", "r²SCAN+rVV10 single point (101 atoms): 763 s on 16 vCPUs (AMD EPYC).", "rev-vdW-DF2 relaxation (101 atoms): 1,012 s on 16 vCPUs (AMD EPYC).", "rev-vdW-DF2 single point (101 atoms): 216 s on 16 vCPUs (AMD EPYC).", "vdW-DF2 relaxation (101 atoms): 2,050 s on 16 vCPUs (AMD EPYC).", "vdW-DF2 single point (101 atoms): 229 s on 16 vCPUs (AMD EPYC)."]}